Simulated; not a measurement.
{"formula": "RbCo2Cl6", "space_group": "C2/c", "property": "a calculation that gave no result", "of": {"calculation": "magnetocrystalline anisotropy", "settings": {"functional": "r2SCAN", "self-consistent": false}}, "method": {"name": "magnetocrystalline anisotropy, for the crystal as relaxed in r²SCAN+U+rVV10 (U = 2.3 eV on Co)", "program": "dft"}, "notes": ["The remaining notes are on the crystal's structure and ground state.", "In our tests on five chlorides and bromides, the gap in r²SCAN with a U was up to 1.5 eV too narrow.", "r²SCAN+U+rVV10 can choose the wrong magnetic order, or give one to a crystal that really has none."], "caution": "The crystal's structure or ground state is in some doubt; see the notes after the results.", "structure": {"cell": {"a": 12.617, "b": 12.742, "c": 6.513, "beta": 105.37}, "sites": [["Rb", "4e", 0, 0.1623, 0.25], ["Co", "8f", 0.1876, 0.4344, 0.1711], ["Cl", "8f", 0.1321, 0.0587, 0.7098], ["Cl", "8f", 0.1329, 0.299, -0.0407], ["Cl", "8f", 0.1212, 0.4204, 0.4654]], "relaxed_in": "r²SCAN+U+rVV10 (U = 2.3 eV on Co)", "starting_structure": "a calculated one from the Alexandria database"}, "ground_state": {"method": "r²SCAN+U+rVV10", "program": "dft", "energy_above_hull_meV_per_atom": 140, "magnetic_order": "antiferromagnetic"}, "notes_on_the_results": {"notes": ["The anisotropy is not settled, since the spins' response to spin–orbit coupling comes out unstable. An unstable response may be the method's fault, or the calculated collinear order may be no minimum.", "The remaining notes are on the crystal's structure and ground state.", "The crystal's relaxation moved far from the starting structure."]}, "run_times": {"this_calculation": ["r²SCAN single point with force-theorem magnetic anisotropy, stopped by an error, 3 runs (18 atoms, 36 k-points, spin-polarised): 61 s to 5.5 min each on 16 vCPUs, summing to 7.7 min."]}}